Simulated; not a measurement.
{"formula": "Sc4Zn3In", "space_group": "R-3m", "property": "orbital make-up of the electronic states", "method": {"name": "r²SCAN, with Löwdin's projections of the states", "program": "our DFT code", "known_error": "In our tests on 61 crystals, our DFT code and VASP agreed within 0.05 eV on a centre and 1 point on a share nine times in ten, but another choice of orbitals often changes a share by 10 to 60% of itself, and typically moves a centre by 0.1 eV, or by 0.3 for an early metal's d and 0.7 for a metal's p."}, "notes": ["Our DFT code projects the states on free atoms' orbitals, made orthogonal by Löwdin's method, and our own script averages over energy, so counts and shares are approximate.", "A shell's centre is the mean energy of the middle 80% of its filled states, over all its element's atoms, and its marks are the means around their 10% and 90% points. Its count includes its share of the bonds, so a formally empty shell has one too.", "In our tests against measurement (in arXiv:1505.05245 and arXiv:2007.11150), r²SCAN put the d states of Zn and Cd 1.6 to 3.2 eV too high.", "Energies are from the Fermi level, and states are counted down to −17 eV. A shell may have gaps between its marks, so its centre is a mean and needn't be a level. Weight in a distant band can pull a mark far out, and the centre too.", "Densities of states are of both spins, and are converged to about 5%, except beside narrow peaks and in dips. Those at the Fermi level are averaged over about 0.1 eV, so beside a steep edge they take in its tail.", "The rest of the states lies in shells that aren't named, such as most elements' outer s, or in no orbital, as between the atoms. Most metals' empty p shells aren't projected on, so their neighbours' counts and shares take in part of that weight.", "The d shell of Sc is wide enough to take in part of the neighbours' states, so its weight in the filled states and at the Fermi level can be too high.", "These states are calculated without spin–orbit coupling, which would split In 5p."], "values": {"filled_shells": {"Sc 3d": {"electrons_per_atom": 2.1, "centre_eV": -1.59, "lower_mark_eV": -4.8, "upper_mark_eV": -0.2}, "Zn 3d": {"electrons_per_atom": 9.9, "centre_eV": -7.28, "lower_mark_eV": -7.4, "upper_mark_eV": -7.1}, "In 5s": {"electrons_per_atom": 1.3, "centre_eV": -6.12, "lower_mark_eV": -7.8, "upper_mark_eV": -3.6}, "In 5p": {"electrons_per_atom": 3.1, "centre_eV": -2.34, "lower_mark_eV": -5.3, "upper_mark_eV": -0.8}}, "states_at_the_fermi_level_per_eV_per_atom": 0.8, "mean_states_per_eV_per_atom_in_ranges_from_the_fermi_level": {"−1.5 to 0 eV": 0.61, "−0.3 to 0 eV": 0.65, "0 to 0.3 eV": 0.74, "0 to 1.5 eV": 0.9}, "shares_at_the_fermi_level_percent": {"Sc 3d": 83, "In 5p": 3, "Zn 3d": 1, "the rest": 13}, "states_at_the_fermi_level_per_eV_per_atom_of_its_element": {"Sc 3d": 1.33, "Zn 3d": 0.022, "In 5s": 0.009, "In 5p": 0.18}}, "structure": {"cell": {"a": 4.791, "c": 23.503}, "sites": [["Sc", "6c", 0, 0, 0.12], ["Sc", "6c", 0, 0, 0.3704], ["Zn", "3a", 0, 0, 0], ["Zn", "6c", 0, 0, 0.2496], ["In", "3b", 0, 0, 0.5]], "relaxed_in": "r²SCAN", "starting_structure": "a calculated one from the Alexandria database"}, "ground_state": {"method": "r²SCAN", "program": "our DFT code", "energy_above_hull_meV_per_atom": 9, "magnetic_order": "none"}, "notes_on_the_results": {"notes": ["Within 1.5 eV of the Fermi level the density of states, per eV and atom and averaged over about 0.1 eV, is highest (1.48) at +1.20 eV. Within 1.5 eV of the Fermi level it is lowest (0.34) at +0.65 eV."]}, "run_times": {"this_property": ["Our DFT code, r²SCAN single point with density of states (8 atoms, 9×9×9 k-mesh, 16×16×16 k-mesh for the density of states): 22 s on 16 vCPUs (AMD EPYC)."]}}